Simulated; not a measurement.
{"series": "Exchange of NMe2 in Sn(tBu)(NMe2)3 with a co-reactant, in the gas", "what_changes": "the co-reactant", "about": "These values are gathered from the members' own records, and the series may have further members that aren't given here. A pair of members is compared in the methods that have both. The methods disagree on it if two put it in opposite orders, each by more than any stated margin, and it's otherwise too close to tell if one is within that margin. Signs are counted likewise. A percentage is null where the mean size is within the margin. Agreement between methods doesn't show that they're right.", "quantities": [{"quantity": "the reaction's enthalpy at 298 K, in kJ/mol", "methods_and_checks": ["Single points, in Gaussian bases, on PBE0-D3(BJ) structures, with shared vibrational and spin–orbit terms. CCSD(T) is in a triple-zeta basis, with MP2's correction to quadruple zeta. A member may never have been made. The check that follows covers only the members that are marked as within it. On 30 measured exchange enthalpies (nearly all the mean, per ligand, of replacing all of a centre's halides, methyls or hydrides with HF or water), ωB97M-V is off by a mean of 5 kJ/mol (11%), and passes the marks that were set beforehand."], "members": [{"member": "HF, which leaves F on the centre and gives H–NMe2", "ωB97M-V": -75.0, "PBE0-D3(BJ)": -72.2, "r²SCAN-D4": -83.4, "ωB97M(2)": -73.7, "CCSD(T)": -65.7}, {"member": "NH3, which leaves NH2 on the centre and gives H–NMe2", "ωB97M-V": -1.0, "PBE0-D3(BJ)": -1.2, "r²SCAN-D4": -2.4, "ωB97M(2)": -0.6, "CCSD(T)": 0.4}, {"member": "H2O, which leaves OH on the centre and gives H–NMe2", "ωB97M-V": -31.1, "PBE0-D3(BJ)": -29.4, "r²SCAN-D4": -36.7, "ωB97M(2)": -31.8, "CCSD(T)": -27.5}], "agreement": {"margin": 4.0, "all methods": {"on_each_member's_sign": {"agree": 2, "disagree": 0, "too_close_to_tell": 1}, "on_each_pair's_order": {"agree": 3, "disagree": 0}}, "PBE0-D3(BJ) against ωB97M-V": {"on_each_member's_sign": {"agree": 2, "disagree": 0, "too_close_to_tell": 1}, "on_each_pair's_order": {"agree": 3, "disagree": 0}, "mean_difference": 1.43, "mean_absolute_difference_as_percent_of_the_mean_size": 4.4, "mean_absolute_difference_in_changes_between_members_as_percent_of_their_mean_size": 4.1}, "r²SCAN-D4 against ωB97M-V": {"on_each_member's_sign": {"agree": 2, "disagree": 0, "too_close_to_tell": 1}, "on_each_pair's_order": {"agree": 3, "disagree": 0}, "mean_difference": -5.13, "mean_absolute_difference_as_percent_of_the_mean_size": 14.4, "mean_absolute_difference_in_changes_between_members_as_percent_of_their_mean_size": 9.5}, "ωB97M(2) against ωB97M-V": {"on_each_member's_sign": {"agree": 2, "disagree": 0, "too_close_to_tell": 1}, "on_each_pair's_order": {"agree": 3, "disagree": 0}, "mean_difference": 0.333, "mean_absolute_difference_as_percent_of_the_mean_size": 2.2, "mean_absolute_difference_in_changes_between_members_as_percent_of_their_mean_size": 2.7}, "CCSD(T) against ωB97M-V": {"on_each_member's_sign": {"agree": 2, "disagree": 0, "too_close_to_tell": 1}, "on_each_pair's_order": {"agree": 3, "disagree": 0}, "mean_difference": 4.77, "mean_absolute_difference_as_percent_of_the_mean_size": 13.4, "mean_absolute_difference_in_changes_between_members_as_percent_of_their_mean_size": 10.7}}}, {"quantity": "the saddle point's enthalpy over the separate reactants at 298 K, in kJ/mol", "methods_and_checks": ["Single points, in Gaussian bases, on PBE0-D3(BJ) structures, with shared vibrational and spin–orbit terms. CCSD(T) is in a triple-zeta basis, with MP2's correction to quadruple zeta. A member may never have been made. The check that follows covers only the members that are marked as within it. A check on 9 measured activation energies (of β-hydride elimination from alkyls of B, Al and Ga, and of the decay of SiH4, Si2H6 and GeH4) missed its marks, as only 5 gave a saddle in PBE0. With ωB97M-V added for such saddles, 9 of the same cases give one, and ωB97M-V is off by a mean of 10 kJ/mol (6.3%), and most on Si2H6, whose saddle lies under its products. Its changes between like molecules are 83% off, and too few are clear for a verdict. Any complex of the two reactants isn't calculated here. Where a Lewis acid meets a base such as NH3 or H2O, the barrier from their complex can be higher by 100 kJ/mol or more."], "members": [{"member": "HF, which leaves F on the centre and gives H–NMe2", "note": "The saddle lies below the separate reactants, which first bind to each other.", "ωB97M-V": -62.5, "PBE0-D3(BJ)": -64.9, "r²SCAN-D4": -75.6, "ωB97M(2)": -60.3, "CCSD(T)": -56.2}, {"member": "NH3, which leaves NH2 on the centre and gives H–NMe2", "ωB97M-V": 43.1, "PBE0-D3(BJ)": 33.9, "r²SCAN-D4": 25.3, "ωB97M(2)": 45.0, "CCSD(T)": 44.5}, {"member": "H2O, which leaves OH on the centre and gives H–NMe2", "note": "The saddle lies below the separate reactants, which first bind to each other.", "ωB97M-V": -5.7, "PBE0-D3(BJ)": -9.4, "r²SCAN-D4": -21.8, "ωB97M(2)": -3.9, "CCSD(T)": -2.3}], "agreement": {"margin": 4.0, "all methods": {"on_each_member's_sign": {"agree": 2, "disagree": 0, "too_close_to_tell": 1}, "on_each_pair's_order": {"agree": 3, "disagree": 0}}, "PBE0-D3(BJ) against ωB97M-V": {"on_each_member's_sign": {"agree": 3, "disagree": 0}, "on_each_pair's_order": {"agree": 3, "disagree": 0}, "mean_difference": -5.1, "mean_absolute_difference_as_percent_of_the_mean_size": 13.7, "mean_absolute_difference_in_changes_between_members_as_percent_of_their_mean_size": 6.4}, "r²SCAN-D4 against ωB97M-V": {"on_each_member's_sign": {"agree": 3, "disagree": 0}, "on_each_pair's_order": {"agree": 3, "disagree": 0}, "mean_difference": -15.7, "mean_absolute_difference_as_percent_of_the_mean_size": 42.2, "mean_absolute_difference_in_changes_between_members_as_percent_of_their_mean_size": 4.5}, "ωB97M(2) against ωB97M-V": {"on_each_member's_sign": {"agree": 2, "disagree": 0, "too_close_to_tell": 1}, "on_each_pair's_order": {"agree": 3, "disagree": 0}, "mean_difference": 1.97, "mean_absolute_difference_as_percent_of_the_mean_size": 5.3, "mean_absolute_difference_in_changes_between_members_as_percent_of_their_mean_size": 0.4}, "CCSD(T) against ωB97M-V": {"on_each_member's_sign": {"agree": 2, "disagree": 0, "too_close_to_tell": 1}, "on_each_pair's_order": {"agree": 3, "disagree": 0}, "mean_difference": 3.7, "mean_absolute_difference_as_percent_of_the_mean_size": 10.0, "mean_absolute_difference_in_changes_between_members_as_percent_of_their_mean_size": 4.6}}}]}